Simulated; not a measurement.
{"formula": "SrCaCoN2", "space_group": "C2/m", "property": "electric field gradients and quadrupole couplings", "method": {"name": "r²SCAN", "program": "dft", "known_error": "In our tests on 74 crystals, none a known magnet or with a U, 83 quadrupole couplings lay typically 10% from the measured ones, but small ones can be far off, and in four salts with nearly degenerate d orbitals Fe's Mössbauer splittings were mostly 1.6 to 3 times too large."}, "notes": ["The gradients are for atoms at rest. Vzz is the tensor's principal value of largest size. A coupling is the size of eQVzz/h, for the isotope's tabulated quadrupole moment Q (Stone, IAEA, INDC(NDS)-0833, 2021). A site's number counts its element's sites in the structure's order.", "The gradients are those of the magnetic state, whose order, uneven filling of the orbitals or slight distortion can give a site a gradient or an asymmetry that the structure's symmetry forbids. Where it makes a site's atoms differ, the largest is given. An NQR line leaves out the hyperfine field of that order, which would split it.", "The remaining notes are on the crystal's structure and ground state.", "r²SCAN can choose the wrong magnetic order, or give one to a crystal that really has none."], "caution": "The crystal's structure or ground state is in some doubt; see the notes after the results.", "values": {"sites": {"Sr": {"Vzz_1e21_V_per_m2": -8.45, "asymmetry": 0.58, "isotope": "87Sr", "quadrupole_coupling_size_MHz": 62.3, "highest_NQR_line_MHz": 10.1}, "Ca": {"Vzz_1e21_V_per_m2": -4.01, "asymmetry": 0.41, "isotope": "43Ca", "quadrupole_coupling_size_MHz": 3.95, "highest_NQR_line_MHz": 0.833}, "Co": {"Vzz_1e21_V_per_m2": -2.73, "asymmetry": 0.58, "Vzz_axis": "along a (towards a neighbouring N)", "isotope": "59Co", "quadrupole_coupling_size_MHz": 27.7, "highest_NQR_line_MHz": 5.74}, "N1": {"Vzz_1e21_V_per_m2": -1.32, "asymmetry": 0.3, "isotope": "14N", "quadrupole_coupling_size_MHz": 0.652, "highest_NQR_line_MHz": 0.538}, "N2": {"Vzz_1e21_V_per_m2": 4.07, "asymmetry": 0.32, "isotope": "14N", "quadrupole_coupling_size_MHz": 2.01, "highest_NQR_line_MHz": 1.67}}}, "structure": {"cell": {"a": 11.539, "b": 4.99, "c": 7.439, "beta": 127}, "sites": [["Sr", "4i", 0.0669, 0, 0.2934], ["Ca", "4i", 0.3186, 0, 0.9399], ["Co", "4i", 0.3713, 0, 0.3739], ["N", "4i", 0.1915, 0, 0.1033], ["N", "4i", 0.4777, 0, 0.6769]], "relaxed_in": "r²SCAN", "starting_structure": "a calculated one, made by putting other elements into a structure from the Materials Project or the Crystallography Open Database and relaxing it with the learned potential PET-OMat"}, "ground_state": {"method": "r²SCAN", "program": "dft", "energy_above_hull_meV_per_atom": 42, "magnetic_order": "antiferromagnetic"}, "notes_on_the_results": {"notes": ["By Löwdin's projections, Co's d orbitals hold 7.52 electrons, and dxy + dx²−y² − (dxz + dyz)/2 − dz² is −0.09, with z along the axis of Vzz. These counts move charge from anions to cations, so they compare only between sites with like neighbours, and to about 0.03 electron. A positive imbalance makes Vzz more positive, but uneven p orbitals, which aren't counted, often outweigh it.", "The remaining notes are on the crystal's structure and ground state.", "Without a U, the gap in r²SCAN of a compound with moments on an open d shell can be several times too narrow."]}, "run_times": {"this_property": ["r²SCAN single point with electric field gradients (20 atoms, 120 k-points, spin-polarised): 27 s on 16 vCPUs (AMD EPYC).", "r²SCAN single point (20 atoms, 120 k-points, spin-polarised): 36 s on 16 vCPUs (AMD EPYC).", "Together these used 17 vCPU-minutes."]}}